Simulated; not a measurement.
{"formula": "SrMg3Zn3", "space_group": "P6_3/m", "property": "optical response and colour of a metal", "method": {"name": "r²SCAN", "program": "dft", "known_error": "In our tests on 21 metals, its reflectance near 633 nm missed the measured one by 4 percentage points in the median, but by 19 to 28 in copper, TiN and AuAl₂, and in an earlier test by 38 in VN."}, "notes": ["The spectrum is that of independent particles, without local fields or spin–orbit coupling. The free electrons' damping isn't calculated, but taken as 0.1 eV. The transitions between bands are smeared by 0.1 eV, and their lifetimes, which would smooth peaks and dips, are left out.", "A reflectance is a flat surface's at normal incidence, and the colour is that of its mirror reflection in daylight. They and ε are means over polarisations. The film is free-standing and has that mean ε, and the sunlight is AM1.5G. The sphere is far smaller than the wavelength, and a value for a range is a mean over photon energy.", "The lowest plasmon is taken as the first energy at which ε₁ rises through zero with an ε₂ under 2, or under 5 if that zero is sharp. The strongest peak of energy loss can lie far higher. Over 8 eV ε₁ often grazes zero, so the plasmon can be many eV wide, and another zero could have counted. Its energy hasn't been tested against measurement."], "values": {"unscreened_plasma_energy_of_free_electrons_eV": 4.13, "least_unscreened_plasma_energy_over_polarisations_eV": 3.99, "polarisation_of_plasmon_and_onset": "none, as they are those of the mean ε", "lowest_plasmon_eV": 11.1, "interband_onset_eV": null, "reflectance_percent": {"450 nm": 74, "550 nm": 75, "633 nm": 76, "650 nm": 75}, "permittivity_at_633_nm": {"ε1": -20, "ε2": 20}, "interband_ε2": {"0.5 eV": 113, "0.75 eV": 89, "1 eV": 52, "1.25 eV": 42, "1.5 eV": 31, "2 eV": 19, "3 eV": 7.0, "5 eV": 2.0}, "plasmonic_quality_−ε1/ε2_at_633_nm": 1.0, "colour_CIELAB": {"L*": 89, "a*": 0, "b*": 1, "C*": 1}, "sunlight_absorbed_by_an_opaque_piece_percent": 24, "daylight_through_a_10_nm_film_percent": 22, "width_of_hyperbolic_range_eV": 0.0, "absorption_of_a_small_sphere_in_water_um2_per_um3": {"400 to 700 nm": 13, "700 to 1350 nm": 3.0}, "mean_interband_ε2_from_800_to_2500_nm": 62}, "structure": {"cell": {"a": 8.761, "c": 4.652}, "sites": [["Sr", "2c", "1/3", "2/3", 0.25], ["Mg", "6h", 0.2606, 0.0334, 0.25], ["Zn", "6h", 0.4589, 0.4008, 0.25]], "relaxed_in": "r²SCAN", "starting_structure": "a calculated one from the Alexandria database"}, "ground_state": {"method": "r²SCAN", "program": "dft", "energy_above_hull_meV_per_atom": 98, "magnetic_order": "none"}, "notes_on_the_results": {"notes": ["The free electrons' plasma energy is 4.13 eV (4.2 across c and 4.0 along c). With the transitions between bands, the lowest plasmon lies at 11.10 eV, where the mean ε₁ rises through zero and ε₂, with the free electrons' part, is 0.38.", "The mean ε₂ of the transitions between bands is already over 1 at 0.3 eV, the lowest energy that is looked at, so no onset is given. A clear window, in which it stays under 1 just above the plasmon, is looked for only where the plasmon lies under 5 eV.", "The absorption of a small sphere of it in water has no strong, clear peak between 0.5 and 5 eV, but rises to 264 μm² per μm³ by 5 eV. The sphere's plasmon needs ε₁ near −3.5 and a small ε₂."]}, "run_times": {"this_property": ["r²SCAN single point with independent-particle optics (14 atoms, 250 k-points, 176 bands, k·p interpolation between the k-points): 3.3 min on 4 vCPUs (Intel Xeon)."]}}